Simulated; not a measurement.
{"title": "HF splitting its H–F bond, from starts over Zr and O, on bare monoclinic ZrO₂(-111)", "sort": "an etchant's dissociation", "process": "chemical etching, by neutral molecules or atoms in a vacuum, with no ions, light or solvent", "equation": "the surface + HF(g) → F (on 1 Zr) + H (on 1 O)", "notation": "A star marks an atom that is bound to the rest of the solid, a dot a dangling bond, and (g) one molecule or atom in the gas.", "surface": "bare monoclinic ZrO₂(-111).", "molecules": ["HF, hydrogen fluoride"], "series": [{"series": "A molecule parts over two of the surface's atoms (the proton's relay: none; the surface: bare monoclinic ZrO₂(-111); the atoms to which its halves are drawn: Zr and O)", "what_changes": "the etchant", "here": "HF"}, {"series": "A molecule parts over two of the surface's atoms (the etchant: HF; the proton's relay: none; the atoms to which its halves are drawn: a cation and O)", "what_changes": "the surface and its site", "here": "bare monoclinic ZrO₂(-111); Zr and O"}, {"series": "A molecule parts over two of the surface's atoms (the etchant: HF; the proton's relay: none; the surface: bare monoclinic ZrO₂(-111); the atoms to which its halves are drawn: Zr and O; the earlier steps' gas: HF)", "what_changes": "the number of earlier steps on that atom", "here": "0"}], "method": {"slab": "The slab was cut from the bulk crystal, with 3 trilayers, of which the lowest is held. Its back is bare and relaxed. For this record DFT relaxed all but the 36 held atoms of the slab's 108 (Zr₃₆O₇₂), in a periodic cell of 11.97 by 12.18 Å at 114° (1.33 nm²) that is 25 Å high.", "dft": "Plane-wave PAW DFT, with a cutoff of 570 eV (around which the plane waves fade out), the Γ point alone, Gaussian smearing of 0.01 eV and a dipole correction. Each gas is one molecule in a box, at the same cutoff. Structures were converged on r²SCAN+rVV10's own forces, to 0.03 eV/Å unless a doubt says otherwise, by our optimiser, in which a learned potential only chooses the next point. Each energy is then a single point with a search for lower electronic states, magnetic ones included. The values in HSE06-D3(BJ), rev-vdW-DF2, RPBE and ωB97M-V are such single points on r²SCAN+rVV10's structures, and not those methods' own minima or saddles. RPBE has no dispersion term, so can put a state that dispersion binds, as it does a large adsorbed molecule, far too high.", "search": "Paths were searched with the potential PET-MAD (PET-MAD-S 1.6, learned from r²SCAN without spin), with D3(BJ) added. From 15 choices of reacting atoms it relaxed 109 poses with the bonds half made, tried to climb from 21 of them to saddles, and drove the bonds from 10 other starts, and found 11 paths, repeats included. The choices were of these sorts: over two bonded atoms; over two atoms that aren't bonded. One of the lowest paths was then tried in DFT. A lower path, or another reaction altogether, may exist. Any barrier between the gas and the path's start wasn't searched for in DFT. Beside those counts, a second search from 35 new starts, with another learned potential, offered DFT two further paths.", "zero_point_terms": "They are harmonic, from the vibrations of 10 atoms at and around the reacting bonds, with all the others held."}, "known_errors": ["This sort of step hasn't been checked against measurements. Where 17 saddles from the same search were set against experiments, mostly for small molecules on silicon and metals, r²SCAN+rVV10's energy from the gas was off by 0.38 eV on average (70% of their mean size), and too low in 16.", "In a random 44 steps with a whole barrier, a harder search from another seed moved that by a mean 0.04 eV (3%), and lowered no highest saddle by over 0.05 eV, but in two it found only a barrier 0.3 or 0.5 eV (5 or 48%) higher. Of eight with a partial or stray path, it lowered one by 1.05 eV (75% of those barriers' mean). Of 11 with no barrier, it gave a saddle in one. ", "Energies are electronic ones, extrapolated to no smearing, with no zero-point, thermal or entropy terms and no spin–orbit coupling. They hold for this slab and coverage, and the slab's size wasn't varied for this case."], "reacting_bonds": {"mechanism_searched": "The molecule's F is drawn towards Zr, but may end elsewhere. Its H is drawn towards O, but may end elsewhere.", "site_and_mechanism": "over two bonded atoms", "bonds_to_break": ["F109–H110"], "pairs_that_the_search_drew_together": ["Zr97–F109", "O107–H110"]}, "outcome": "No barrier was found along this path. DFT followed it downhill to the reacted state. It starts 0.28 eV below the reactants apart, with the gas's nearest atom 2.4 Å from one of the surface's. The gas can also stay whole, as the adsorbed complex, and the barrier from that is unknown.", "values": [{"quantity": "barrier from the path's start to its end", "definition": "No saddle was found, in r²SCAN+rVV10. The other methods didn't test that.", "eV": {"r²SCAN+rVV10": 0.0}}, {"quantity": "adsorption energy", "definition": "The energy of the adsorbed complex less that of the reactants apart. It's negative where the gas binds, before it reacts. Only places near the reacting sites were searched.", "eV": {"r²SCAN+rVV10": -0.44, "HSE06-D3(BJ)": -0.33, "rev-vdW-DF2": -0.31, "RPBE": 0.06, "ωB97M-V": -0.33}, "agreement": "The slab's 4 methods with dispersion agree on the sign, and span 0.13 eV, or 30% of r²SCAN+rVV10's value. RPBE, without dispersion, has the opposite sign to r²SCAN+rVV10.", "zero_point_term_to_add_eV": {"r²SCAN+rVV10": 0.07}}, {"quantity": "reaction energy", "definition": "The energy of the path's end less that of the reactants apart. It's negative where the step releases energy. The product is the minimum in which this path ends, and may not be the lowest.", "eV": {"r²SCAN+rVV10": -2.1, "HSE06-D3(BJ)": -2.01, "rev-vdW-DF2": -1.87, "RPBE": -1.39, "ωB97M-V": -2.13}, "agreement": "The slab's 4 methods with dispersion agree on the sign, and span 0.26 eV, or 12% of r²SCAN+rVV10's value. RPBE, without dispersion, has the same sign as r²SCAN+rVV10.", "zero_point_term_to_add_eV": {"r²SCAN+rVV10": 0.11}}], "notes": ["A separate search over sites and conformers found no product of this equation alone that lies more than 0.05 eV below this path's."], "states": {"about": "All of these are r²SCAN+rVV10's, unless a key names another method. An atom's number is its place in the cell, and a bonded neighbour is any atom within about 1.3 times the sum of the covalent radii, which at a saddle can be a mere contact. Energies count from the surface before the step, with any arriving gas far away. Stiff vibrations are the harmonic ones above 1300 cm⁻¹, of the atoms around the reacting bonds alone. A slab's gap and edges are those of the whole thin slab at its k-points, surface states and underside included, so they aren't the material's own. Where a molecule has no bound empty level, its LUMO is a state of its box. The dipole is the whole cell's, and is positive where its positive end is on top.", "in_order": [{"state": "the surface before the step", "is": "a minimum", "bonded_neighbours_Å": {"Zr97": "O107 1.98, O73 2.00, O94 2.13, O76 2.26, O103 2.27, O100 2.28", "O107": "Zr97 1.98, Zr83 1.98"}, "bader_charges_e": {"Zr97": 2.65, "O107": -1.21}, "gap_eV": {"r²SCAN+rVV10": 4.17, "HSE06-D3(BJ)": 5.26}, "band_edges_from_the_vacuum_eV": {"r²SCAN+rVV10": {"highest_filled": -6.88, "lowest_empty": -2.71}, "HSE06-D3(BJ)": {"highest_filled": -7.57, "lowest_empty": -2.31}}, "dipole_e_Å": 0.0}, {"state": "the arriving gas", "is": "a molecule of HF", "lengths_Å": {"F109–H110": 0.92}, "stiff_vibrations_per_cm": [4095], "bonded_neighbours_Å": {"F109": "H110 0.92", "H110": "F109 0.92"}, "bader_charges_e": {"F109": -0.72, "H110": 0.72}, "homo_lumo_gap_eV": {"r²SCAN+rVV10": 9.73, "HSE06-D3(BJ)": 10.74}}, {"state": "the adsorbed complex", "is": "a minimum off the path, the lowest that was found with the gas whole, which may lie at another site", "energy_eV": -0.44, "lengths_Å": {"F109–H110": 0.99, "F109–Zr97": 2.44, "H110–Zr97": 2.37}, "stiff_vibrations_per_cm": [2713], "bonded_neighbours_Å": {"Zr97": "O107 1.98, O73 2.02, O100 2.19, O103 2.28, O76 2.30, O94 2.31, F109 2.44", "F109": "H110 0.99, Zr97 2.44", "H110": "F109 0.99"}, "bader_charges_e": {"Zr97": 2.66, "F109": -0.77, "H110": 0.71, "sum over the atoms from the gas": -0.05}, "gap_eV": {"r²SCAN+rVV10": 4.16, "HSE06-D3(BJ)": 5.24}, "dipole_e_Å": -0.18}, {"state": "the path's start", "is": "no minimum, but the point from which DFT's free relaxation began, as the potential's search placed it", "energy_eV": -0.28, "lengths_Å": {"F109–H110": 0.93, "Zr97–F109": 4.04, "O107–H110": 2.42}}, {"state": "the path's end", "is": "a minimum", "energy_eV": -2.1, "lengths_Å": {"F109–H110": 1.96, "Zr97–F109": 3.84, "O107–H110": 0.97}, "stiff_vibrations_per_cm": [3605], "bonded_neighbours_Å": {"Zr97": "O73 2.01, O94 2.03, O76 2.13, O107 2.16, O103 2.22, O100 2.27", "O107": "H110 0.97, Zr97 2.16, Zr83 2.21", "F109": "Zr89 1.98", "H110": "O107 0.97"}, "bader_charges_e": {"Zr97": 2.68, "O107": -1.3, "F109": -0.75, "H110": 0.62, "sum over the atoms from the gas": -0.13}, "gap_eV": {"r²SCAN+rVV10": 4.18, "HSE06-D3(BJ)": 5.27}, "dipole_e_Å": -0.12, "other_bonds_since_the_reactants": "Zr89–F109 formed"}]}, "structures": {"about": "Positions in Å of the reacting groups and the atoms that hold them, with the vacuum along +z. The minima and saddles are r²SCAN+rVV10's. The slab is periodic in its plane, so two bonded atoms may be printed a cell apart.", "the path's start": "O73 0.40 10.18 12.34; O76 -2.40 11.05 12.66; Zr83 2.09 9.25 13.40; Zr89 2.70 13.18 13.38; O94 0.77 12.64 13.86; Zr97 -0.53 10.97 13.93; O100 -1.75 9.07 14.28; O103 -1.67 12.86 14.36; O107 1.01 10.10 14.86; F109 0.72 11.67 17.71; H110 0.98 11.02 17.10", "the path's end": "O73 0.37 10.00 12.36; O76 -2.38 11.03 12.64; Zr83 2.19 9.17 13.28; Zr89 2.69 13.13 13.55; O94 0.65 12.56 13.50; Zr97 -0.61 10.99 13.82; O100 -1.74 9.08 14.29; O103 -1.68 12.84 14.37; O107 1.09 10.20 14.90; F109 2.42 12.67 15.46; H110 1.59 10.89 15.35"}, "run_times": ["search for the step's paths with the learned potential PET-MAD and D3(BJ) (110 atoms): 1,606 s on 16 vCPUs (AMD EPYC).", "starts for a second search with the learned potential PET-MAD and D3(BJ) (110 atoms): 407 s on 8 vCPUs (AMD EPYC).", "searches for saddles and their ends with a learned potential, and not DFT (110 atoms): 6 s on one shared H100.", "single points on a second search's paths with the learned potential PET-MAD and D3(BJ) (110 atoms): 104 s on 4 vCPUs (AMD EPYC).", "r²SCAN+rVV10 relaxation, with the learned potential PET-MAD choosing the steps, 5 runs (108 to 110 atoms): 49 to 137 s each on 16 vCPUs (AMD EPYC, Intel Xeon).", "r²SCAN+rVV10 single point, with a search for lower electronic states, 7 runs (108 to 110 atoms): 100 to 270 s each on 16 vCPUs (AMD EPYC, Intel Xeon).", "r²SCAN+rVV10 relaxation of a molecule in the DFT code, with the learned potential PET-MAD choosing the steps (2 atoms): 11 s on 8 vCPUs (AMD EPYC).", "r²SCAN+rVV10 single point of a molecule in the DFT code, with a search for lower electronic states (2 atoms): 17 s on 8 vCPUs (AMD EPYC).", "r²SCAN+rVV10 search for saddles and their ends in the DFT code, with the learned potential PET-MAD choosing the steps (110 atoms): 226 s on 16 vCPUs (AMD EPYC).", "search for the lowest product with the learned potential PET-MAD and D3(BJ) (110 atoms): 352 s on 16 vCPUs (Intel Xeon).", "rev-vdW-DF2 single point of a molecule in the DFT code, with a search for lower electronic states (2 atoms): 9 s on 8 vCPUs (AMD EPYC).", "RPBE single point of a molecule in the DFT code, with a search for lower electronic states (2 atoms): 6 s on 8 vCPUs (AMD EPYC).", "HSE06-D3(BJ) single point of a molecule in the DFT code, with a search for lower electronic states (2 atoms): 12 s on 8 vCPUs (AMD EPYC).", "ωB97M-V single point of a molecule in the DFT code, with a search for lower electronic states (2 atoms): 30 s on 8 vCPUs (AMD EPYC).", "rev-vdW-DF2 single point, with a search for lower electronic states (108 atoms): 56 s on 16 vCPUs (AMD EPYC).", "RPBE single point, with a search for lower electronic states (108 atoms): 43 s on 16 vCPUs (Intel Xeon).", "HSE06-D3(BJ) single point, with a search for lower electronic states (108 atoms): 18 s on one H200.", "ωB97M-V single point, with a search for lower electronic states (108 atoms): 42 s on one H100.", "rev-vdW-DF2 single points on 2 structures in the DFT code, with a search for lower electronic states (110 atoms): 152 s on 16 vCPUs (AMD EPYC).", "RPBE single points on 2 structures in the DFT code, with a search for lower electronic states (110 atoms): 106 s on 16 vCPUs (AMD EPYC).", "HSE06-D3(BJ) single points on 2 structures in the DFT code, with a search for lower electronic states (110 atoms): 33 s on one H100.", "ωB97M-V single points on 2 structures in the DFT code, with a search for lower electronic states (110 atoms): 81 s on one H200.", "r²SCAN+rVV10 force constants by finite differences in the DFT code, 3 runs (108 to 110 atoms): 559 to 848 s each on 16 vCPUs (AMD EPYC, Intel Xeon).", "r²SCAN+rVV10 force constants by finite differences in the DFT code (2 atoms): 25 s on 8 vCPUs (AMD EPYC)."]}